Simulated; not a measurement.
{"formula": "WMo4Cr", "space_group": "P4/mmm", "property": "orbital make-up of the electronic states", "method": {"name": "r²SCAN, with Löwdin's projections of the states", "program": "our DFT code", "known_error": "In our tests on 61 crystals, our DFT code and VASP agreed within 0.05 eV on a centre and 1 point on a share nine times in ten, but another choice of orbitals often changes a share by 10 to 60% of itself, and typically moves a centre by 0.1 eV, or by 0.3 for an early metal's d and 0.7 for a metal's p."}, "notes": ["Our DFT code projects the states on free atoms' orbitals, made orthogonal by Löwdin's method, and our own script averages over energy, so counts and shares are approximate.", "A shell's centre is the mean energy of the middle 80% of its filled states, over all its element's atoms, and its marks are the means around their 10% and 90% points. Its count includes its share of the bonds, so a formally empty shell has one too.", "Energies are from the Fermi level, and states are counted down to −17 eV. A shell may have gaps between its marks, so its centre is a mean and needn't be a level. Weight in a distant band can pull a mark far out, and the centre too.", "Densities of states are of both spins, and are converged to about 5%, except beside narrow peaks and in dips. Those at the Fermi level are averaged over about 0.1 eV, so beside a steep edge they take in its tail.", "The rest of the states lies in shells that aren't named, such as most elements' outer s, or in no orbital, as between the atoms. Most metals' empty p shells aren't projected on, so their neighbours' counts and shares take in part of that weight.", "These states are calculated without spin–orbit coupling, which would split W 5d.", "The remaining notes are on the crystal's structure and ground state.", "r²SCAN puts the magnetic metals Cr, Fe and Co too low in energy beside many of their compounds, so one that has been made can seem unstable, most of all where that element is among its competing phases.", "r²SCAN can give a metal moments that are too large, or that the real one lacks, and can choose the wrong order."], "structure": {"cell": {"a": 3.116, "c": 9.319}, "sites": [["W", "1a", 0, 0, 0], ["Mo", "2g", 0, 0, 0.3399], ["Mo", "2h", 0.5, 0.5, 0.1712], ["Cr", "1d", 0.5, 0.5, 0.5]], "relaxed_in": "r²SCAN", "starting_structure": "a calculated one from the Alexandria database"}, "values": {"filled_shells": {"W 5d": {"electrons_per_atom": 4.8, "centre_eV": -3.15, "lower_mark_eV": -5.1, "upper_mark_eV": -1.2}, "Mo 4d": {"electrons_per_atom": 5.2, "centre_eV": -2.96, "lower_mark_eV": -4.9, "upper_mark_eV": -1.1}, "Cr 3d": {"electrons_per_atom": 5.1, "centre_eV": -2.25, "lower_mark_eV": -4.1, "upper_mark_eV": -0.8}}, "states_at_the_fermi_level_per_eV_per_atom": 0.48, "mean_states_per_eV_per_atom_in_ranges_from_the_fermi_level": {"−1.5 to 0 eV": 0.66, "−0.3 to 0 eV": 0.45, "0 to 0.3 eV": 0.57, "0 to 1.5 eV": 1.04}, "shares_at_the_fermi_level_percent": {"Mo 4d": 54, "Cr 3d": 20, "W 5d": 12, "the rest": 14}, "states_at_the_fermi_level_per_eV_per_atom_of_its_element": {"W 5d": 0.35, "Mo 4d": 0.39, "Cr 3d": 0.56}}, "ground_state": {"method": "r²SCAN", "program": "our DFT code", "energy_above_hull_meV_per_atom": 88, "magnetic_order": "ferromagnetic"}, "notes_on_the_results": {"notes": ["Within 1.5 eV of the Fermi level the density of states, per eV and atom and averaged over about 0.1 eV, is highest (1.41) at the lower end of that range. Within 1.5 eV of the Fermi level it is lowest (0.44) at −0.10 eV."]}, "run_times": {"this_property": ["Our DFT code, r²SCAN single point with density of states (6 atoms, 484 k-points, 3,087-point k-mesh for the density of states, spin-polarised): 26 s on 16 vCPUs (AMD EPYC)."]}}